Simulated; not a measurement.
{"series": "Ions by the loss of CO from M(C2H4)(CO)5, in the gas", "what_changes": "the central atom, M", "about": "These values are gathered from the members' own records, and the series may have further members that aren't given here. A pair of members is compared in the methods that have both. The methods disagree on it if two put it in opposite orders, each by more than any stated margin, and it's otherwise too close to tell if one is within that margin. Signs are counted likewise. A percentage is null where the mean size is within the margin. Agreement between methods doesn't show that they're right.", "quantities": [{"quantity": "the threshold at 0 K of dissociative ionisation, in eV", "methods_and_checks": ["A threshold is the least energy that an electron has to bring for the parts at rest, with no barrier or resonance calculated, and a negative one means that the step gives out energy. Single points in PySCF, in a triple-zeta basis with diffuse functions (quadruple zeta for CCSD(T)), on ωB97X-D3(BJ) structures, with a shared spin–orbit shift and, unless the value is vertical, zero-point energy. A member may never have been made. Each ion has the lowest form that any start reached. Other isomers weren't searched for, and may lie lower. The check that follows covers only the members that are marked as within it. On 16 measured thresholds of dissociative ionisation (of halomethanes, three hydrides and three carbonyls), ωB97M-V is off by a mean of 0.25 eV (2.1%), which passes the limit of 3% that was set beforehand, as do its trends."], "members": [{"member": "e⁻ + Cr(C2H4)(CO)5 → Cr(C2H4)(CO)4⁺ + CO + 2 e⁻", "note": "The methods disagree on the spin of Cr(C2H4)(CO)4⁺: the doublet is lower in r²SCAN-D4 and B2GP-PLYP-D3(BJ), by up to 0.41 eV. The relaxed Cr(C2H4)(CO)4⁺ is taken as the quartet in every method. ωB97M-V lies 0.66 eV outside the other functionals' range for this value, so the main value is unsure. In smaller compounds of transition metals where it did so, CCSD(T) usually lay towards the others. Its own record has more doubts.", "ωB97M-V": 8.28, "PBE0-D3(BJ)": 8.94, "r²SCAN-D4": 9.66, "B2GP-PLYP-D3(BJ)": 10.47}, {"member": "e⁻ + Mo(C2H4)(CO)5 → Mo(C2H4)(CO)4⁺ + CO + 2 e⁻", "note": "ωB97M-V lies 0.49 eV outside the other functionals' range for this value, so the main value is unsure. In smaller compounds of transition metals where it did so, CCSD(T) usually lay towards the others.", "ωB97M-V": 8.81, "PBE0-D3(BJ)": 9.3, "r²SCAN-D4": 9.52, "B2GP-PLYP-D3(BJ)": 9.45}, {"member": "e⁻ + W(C2H4)(CO)5 → W(C2H4)(CO)4⁺ + CO + 2 e⁻", "note": "ωB97M-V lies 0.44 eV outside the other functionals' range for this value, so the main value is unsure. In smaller compounds of transition metals where it did so, CCSD(T) usually lay towards the others.", "ωB97M-V": 9.07, "PBE0-D3(BJ)": 9.52, "r²SCAN-D4": 9.69, "B2GP-PLYP-D3(BJ)": 9.6}], "agreement": {"margin": 0.05, "all methods": {"on_each_member's_sign": {"agree": 3, "disagree": 0}, "on_each_pair's_order": {"agree": 1, "disagree": 2}}, "PBE0-D3(BJ) against ωB97M-V": {"on_each_member's_sign": {"agree": 3, "disagree": 0}, "on_each_pair's_order": {"agree": 3, "disagree": 0}, "mean_difference": 0.533, "mean_absolute_difference_as_percent_of_the_mean_size": 6.1, "mean_absolute_difference_in_changes_between_members_as_percent_of_their_mean_size": 26.6}, "r²SCAN-D4 against ωB97M-V": {"on_each_member's_sign": {"agree": 3, "disagree": 0}, "on_each_pair's_order": {"agree": 1, "disagree": 1, "too_close_to_tell": 1}, "mean_difference": 0.903, "mean_absolute_difference_as_percent_of_the_mean_size": 10.4, "mean_absolute_difference_in_changes_between_members_as_percent_of_their_mean_size": 96.2}, "B2GP-PLYP-D3(BJ) against ωB97M-V": {"on_each_member's_sign": {"agree": 3, "disagree": 0}, "on_each_pair's_order": {"agree": 1, "disagree": 2}, "mean_difference": 1.12, "mean_absolute_difference_as_percent_of_the_mean_size": 12.8, "mean_absolute_difference_in_changes_between_members_as_percent_of_their_mean_size": 210.1}}}, {"quantity": "the threshold at 0 K of dissociative attachment, with the electron on what remains, in eV", "methods_and_checks": ["A threshold is the least energy that an electron has to bring for the parts at rest, with no barrier or resonance calculated, and a negative one means that the step gives out energy. Single points in PySCF, in a triple-zeta basis with diffuse functions (quadruple zeta for CCSD(T)), on ωB97X-D3(BJ) structures, with a shared spin–orbit shift and, unless the value is vertical, zero-point energy. A member may never have been made. Each ion has the lowest form that any start reached. Other isomers weren't searched for, and may lie lower. Thresholds of attachment aren't checked against measurements."], "members": [{"member": "e⁻ + Cr(C2H4)(CO)5 → Cr(C2H4)(CO)4⁻ + CO", "note": "In the reference determinant of B2GP-PLYP-D3(BJ), Cr(C2H4)(CO)4⁻ is a mixture of spins (⟨S²⟩ is 1.09, against 0.75 for a pure doublet), which makes B2GP-PLYP-D3(BJ) less sure.", "ωB97M-V": -0.08, "PBE0-D3(BJ)": -0.17, "r²SCAN-D4": -0.24, "B2GP-PLYP-D3(BJ)": 0.42}, {"member": "e⁻ + Mo(C2H4)(CO)5 → Mo(C2H4)(CO)4⁻ + CO", "ωB97M-V": -0.06, "PBE0-D3(BJ)": -0.13, "r²SCAN-D4": -0.2, "B2GP-PLYP-D3(BJ)": -0.1}, {"member": "e⁻ + W(C2H4)(CO)5 → W(C2H4)(CO)4⁻ + CO", "ωB97M-V": -0.07, "PBE0-D3(BJ)": -0.08, "r²SCAN-D4": -0.14, "B2GP-PLYP-D3(BJ)": -0.02}], "agreement": {"margin": 0.05, "all methods": {"on_each_member's_sign": {"agree": 1, "disagree": 1, "too_close_to_tell": 1}, "on_each_pair's_order": {"agree": 0, "disagree": 1, "too_close_to_tell": 2}}, "PBE0-D3(BJ) against ωB97M-V": {"on_each_member's_sign": {"agree": 3, "disagree": 0}, "on_each_pair's_order": {"agree": 0, "disagree": 0, "too_close_to_tell": 3}, "mean_difference": -0.0567, "mean_absolute_difference_as_percent_of_the_mean_size": 81.0, "mean_absolute_difference_in_changes_between_members_as_percent_of_their_mean_size": null}, "r²SCAN-D4 against ωB97M-V": {"on_each_member's_sign": {"agree": 3, "disagree": 0}, "on_each_pair's_order": {"agree": 0, "disagree": 0, "too_close_to_tell": 3}, "mean_difference": -0.123, "mean_absolute_difference_as_percent_of_the_mean_size": 176.2, "mean_absolute_difference_in_changes_between_members_as_percent_of_their_mean_size": null}, "B2GP-PLYP-D3(BJ) against ωB97M-V": {"on_each_member's_sign": {"agree": 1, "disagree": 1, "too_close_to_tell": 1}, "on_each_pair's_order": {"agree": 0, "disagree": 0, "too_close_to_tell": 3}, "mean_difference": 0.17, "mean_absolute_difference_as_percent_of_the_mean_size": 281.0, "mean_absolute_difference_in_changes_between_members_as_percent_of_their_mean_size": null}}}]}